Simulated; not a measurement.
{"formula": "Y2CoGa8", "space_group": "P4/mmm", "property": "Bader charges", "method": {"name": "r²SCAN, with Bader's analysis of the density", "program": "our DFT code", "known_error": "In our tests on over 100 crystals, our DFT code's and VASP's mean charges of an element differed by 0.01 e in the median, and by about 0.3 e at most, in perchlorates, where our DFT code's match a calculation with all the electrons."}, "notes": ["Sites are numbered by element in the order of the structure's list, and are given only where an element's atoms differ by 0.05 e or more.", "A Bader charge is not an oxidation state: in a salt it's usually smaller, and in an alloy it also counts how the atoms share the space.", "Our own script averages the atoms' charges, and gives any maximum of the density on a bond between two like atoms of a non-metal or metalloid to those atoms.", "Electrons between the atoms, as in an electride, count as an atom's unless the density has a maximum there.", "The remaining notes are on the crystal's structure and ground state.", "r²SCAN puts the magnetic metals Cr, Fe and Co too low in energy beside many of their compounds, so one that has been made can seem unstable, most of all where that element is among its competing phases."], "values": {"mean_charges_e": {"Y": 1.48, "Co": -0.56, "Ga": -0.3}, "charges_of_unlike_sites_e": {"Ga1": -0.48, "Ga2": -0.54, "Ga3": -0.09}, "mean_basin_volumes_Å3": {"Y": 14.9, "Co": 14.1, "Ga": 18.9}}, "structure": {"cell": {"a": 4.206, "c": 11.024}, "sites": [["Y", "2g", 0, 0, 0.3055], ["Co", "1a", 0, 0, 0], ["Ga", "2e", 0, 0.5, 0.5], ["Ga", "2h", 0.5, 0.5, 0.3017], ["Ga", "4i", 0, 0.5, 0.1151]], "relaxed_in": "r²SCAN", "starting_structure": "a calculated one from the Materials Project"}, "ground_state": {"method": "r²SCAN", "program": "our DFT code", "energy_above_hull_meV_per_atom": 21, "magnetic_order": "none"}, "run_times": {"this_property": ["Our DFT code, r²SCAN single point with Bader charges (11 atoms, 432 k-points): 34 s on 4 vCPUs (AMD EPYC)."]}}